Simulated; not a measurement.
{"formula": "EuPo", "space_group": "Fm-3m", "property": "Mössbauer parameters", "of": {"nucleus": "151Eu"}, "method": {"name": "r²SCAN+rVV10", "program": "dft", "known_error": "In our tests its isomer shifts missed 26 measured ones by 1.3 mm/s on average, of a range of 14."}, "notes": ["The parameters are for atoms at rest. Velocities are for the γ ray of 21.54 keV.", "The isomer shift is against EuF₃, from the density at the nucleus by a straight line that is fitted to the measured shifts of 26 sites. It spreads the shifts of Eu(II) about half as widely again as they are measured. For Eu(III) it has held only in oxides and a fluoride. Beside Cl and Br, r²SCAN left that ion partly divalent, and its shift 4 mm/s too low.", "In a metal, Eu that is really trivalent or of intermediate valence can come out too nearly divalent, with a shift that is several mm/s too low.", "The values leave out spin–orbit coupling.", "The remaining notes are on the crystal's structure and ground state.", "Nearly all the compounds of Po from which the hull is built are copies of like elements' compounds, so a missing competing phase is likelier than usual.", "r²SCAN puts Eu's filled 4f levels too high, which narrows the gap of a compound of divalent Eu or closes it, and its volume can be 5% too small."], "caution": "The crystal's structure or ground state is in some doubt; see the notes after the results.", "structure": {"cell": {"a": 6.67}, "sites": [["Eu", "4a", 0, 0, 0], ["Po", "4b", 0.5, 0.5, 0.5]], "relaxed_in": "r²SCAN+rVV10", "starting_structure": "a measured one from the Crystallography Open Database"}, "values": {"sites": {"Eu": {"isomer_shift_mm_per_s": -12.3, "quadrupole_coupling_mm_per_s": 0}}}, "ground_state": {"method": "r²SCAN+rVV10", "program": "dft", "energy_above_hull_meV_per_atom": 0, "magnetic_order": "ferromagnetic"}, "notes_on_the_results": {"notes": ["No hyperfine field is given, since in our tests at Eu and Gd its contact part was 3 to 8 times the whole measured field.", "The remaining notes are on the crystal's structure and ground state.", "Spin–orbit coupling takes the ground state's density of states at the Fermi level from 0.13 to 0.35 per eV per atom.", "r²SCAN+rVV10 can choose the wrong magnetic order in a metal."]}, "run_times": {"this_property": ["r²SCAN+rVV10 single point with electric field gradients (2 atoms, 24×24×24 k-mesh, spin-polarised): 30 s on 16 vCPUs (AMD EPYC).", "r²SCAN+rVV10 single point with electric field gradients (2 atoms, 17×17×17 k-mesh, spin-polarised): 37 s on 4 vCPUs (AMD EPYC).", "Together these used 10 vCPU-minutes."]}}